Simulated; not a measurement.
{"formula": "SbS", "space_group": "P-3m1", "property": "lattice thermal conductivity", "of": {"temperature_K": 300}, "method": {"name": "harmonic phonons by finite displacements in r²SCAN+rVV10", "program": "Our DFT code for the forces and phonopy 4.13 for the interpolation, with our own scripts for the force constants and sums", "known_error": "In our tests of r²SCAN, 11 of 136 crystals with a measured structure had an imaginary mode, and in 7 crystals whose lowest mode was at 20i to 73i cm⁻¹, VASP's lay within 9 cm⁻¹ of it."}, "notes": ["The electrons are smeared by 0.15 eV, which weakens any anomaly that comes from the Fermi surface.", "In a metal an imaginary mode can depend on the functional: in our test on a compound without moments, one of about 70i cm⁻¹ in r²SCAN was a real 75 in PBEsol.", "The k-points can move a metal's low modes far: in our tests a denser mesh raised one by half in one metal, and made a large imaginary one real in another.", "The values leave out spin–orbit coupling."], "caution": "Some of these results are doubtful; see the notes after them.", "structure": {"cell": {"a": 3.955, "c": 22.839}, "sites": [["Sb", "2c", 0, 0, 0.1216], ["Sb", "2d", "1/3", "2/3", 0.2769], ["Sb", "2d", "1/3", "2/3", 0.5365], ["S", "2c", 0, 0, 0.3389], ["S", "2d", "1/3", "2/3", 0.0609], ["S", "2d", "1/3", "2/3", 0.8001]], "relaxed_in": "r²SCAN+rVV10", "starting_structure": "a calculated one from the Alexandria database"}, "values": {"conductivity_W_per_m_K": null}, "ground_state": {"method": "r²SCAN+rVV10", "program": "our DFT code", "energy_above_hull_meV_per_atom": 79, "magnetic_order": "none"}, "notes_on_the_results": {"notes": ["No conductivity was calculated, since the Boltzmann equation needs every phonon to be real.", "The imaginary modes weren't calculated again with more k-points, although too few can make one where the bands are steep.", "There are imaginary modes at 2 of the 4 wavevectors that were calculated. The lowest calculated mode is 75i cm⁻¹ at M. It has 51% of its kinetic energy on S and 49% on Sb. S moves furthest. So the crystal, as calculated, would distort at 0 K, unless zero-point motion prevents it. Heat can make such a structure stable, which harmonic phonons can't show.", "The remaining notes are on the crystal's structure and ground state.", "Another structure of this formula, one built by analogy with a form of AsS, in space group C2/c, made of separate Sb₄S₄ molecules, lies 52 meV per atom below the crystal.", "The ground state's bands, in r²SCAN+rVV10, touch or overlap only slightly, and that functional can close a real gap."]}, "run_times": {"this_property": ["Our DFT code, r²SCAN+rVV10 single point, 43 runs: from 9 s (12 atoms, 288 k-points) to 94 s (24 atoms, 144 k-points) on 16 vCPUs (AMD EPYC), summing to 39 min.", "phonopy, phonon spectrum and thermal properties from given force constants (12 atoms): 2 s on 4 vCPUs (Intel Xeon).", "phonopy, phonon density of states from given force constants (12 atoms): 1 s on 4 vCPUs (Intel Xeon).", "Together these used 10 vCPU-hours."]}}